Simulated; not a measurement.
{"formula": "RbAuH2", "space_group": "I4/mcm", "property": "band gap", "method": {"name": "HSE06, without phonons or spin–orbit coupling, but for the values that name the coupling", "program": "dft", "known_error": "In our tests on 150 semiconductors to which it gave 1 to 4 eV, HSE06 missed the measured gap by 0.3 eV on average, and was up to about 1 eV too narrow in ionic ones."}, "notes": ["HSE06's band edges were sought on its k-mesh, at points where the ground state's bands lie at or near their edges, and where its own levels pointed to a narrower gap. So a place that symmetry doesn't fix is usually taken from those bands, and is only rough.", "The change that spin–orbit coupling makes to the gap is from HSE06 made self-consistent with it.", "In our tests on 16 gaps under 4 eV, HSE06 with the coupling was 0.2 eV narrower than measured on average, and it can be 1 eV narrower in an ionic crystal.", "Coordinates of k are in the reciprocal axes of the conventional cell."], "caution": "The crystal's structure or ground state is in some doubt; see the notes after the results.", "structure": {"cell": {"a": 6.388, "c": 7.652}, "sites": [["Rb", "4a", 0, 0, 0.25], ["Au", "4d", 0, 0.5, 0], ["H", "8h", 0.1824, 0.6824, 0]], "relaxed_in": "r²SCAN", "starting_structure": "a calculated one, made by putting other elements into a structure from the Materials Project or the Crystallography Open Database and relaxing it with the learned potential PET-OMat"}, "values": {"band_gap_eV": 2.16, "gap_type": "indirect", "valence_top_at": "near k = (0.29, 0, 0)", "conduction_bottom_at": "zone-boundary point k = (0, 0, 1)", "least_direct_gap_eV": 3.34, "least_direct_gap_at": "zone-boundary point k = (0, 0, 1)", "band_gap_with_spin_orbit_eV": 2.07, "least_direct_gap_with_spin_orbit_eV": 3.12}, "ground_state": {"method": "r²SCAN", "program": "dft", "energy_above_hull_meV_per_atom": 0, "band_gap_eV": 1.79, "band_gap_with_spin_orbit_eV": 1.69, "magnetic_order": "none"}, "notes_on_the_results": {"notes": ["The remaining notes are on the crystal's structure and ground state.", "Learned potentials relaxed some other structures of this formula and put them higher, and DFT didn't calculate them, so one may still be lower."]}, "run_times": {"this_property": ["HSE06 single point with band energies, 2 runs (8 atoms, bands at 2 k-points): 6 s (3×3×3 k-mesh) and 10 s (75 k-points) on 16 vCPUs (AMD EPYC).", "HSE06+SOC single point with band energies (8 atoms, 3×3×3 k-mesh, bands at 2 k-points): 26 s on 16 vCPUs (AMD EPYC).", "Together these used 11 vCPU-minutes."]}}